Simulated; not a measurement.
{"formula": "MnPaPu2O8", "space_group": "P-1", "property": "refractive index and optical absorption", "method": {"name": "r²SCAN by independent particles, moved to HSE06's gap, without excitons, local fields, phonons or spin–orbit coupling", "program": "dft", "known_error": "We have no test on magnets, and in our tests on 54 other crystals with direct gaps over 1.2 eV, it missed the refractive index measured below the gap by 3% on average."}, "notes": ["Spin–orbit coupling, which is left out, splits a partly filled f shell, and may change the gap and this spectrum markedly.", "The onsets share the error of HSE06's gap. We have no test on such magnets, and in our tests on four magnetic dioxides of actinides HSE06 missed the measured gap by 0.3 eV on average.", "Coordinates of k are in the reciprocal axes of the conventional cell.", "The remaining notes are on the crystal's structure and ground state.", "Few compounds of Pa have been made, so a missing competing phase is likelier than usual.", "A partly filled 5f shell has several states in r²SCAN, and a calculation can end in one that is up to 0.1 eV per atom above the lowest, with another gap and another ranking of the magnetic orders. An order of the 5f electrons can distort a crystal far more here than it really does: in our tests it strained a cubic one by 3.5%.", "r²SCAN puts the filled 5f levels of plutonium too high and the empty ones too low, so the real gap may be much wider than r²SCAN's, as it was by 1.5 to 2 eV in our tests of three dioxides.", "r²SCAN can choose the wrong magnetic order, or give one to a crystal that really has none."], "caution": "Some of these results are doubtful; see the notes after them.", "values": {"refractive_index_at_long_wavelengths": 2.31, "electronic_permittivity": 5.36, "refractive_index_at_589_nm": 2.43, "refractive_index_at_589_nm_by_polarisation": {"at 44° from c": 2.29, "at 25° from b": 2.46, "at 47° from a": 2.53}, "birefringence_at_long_wavelengths": 0.197, "birefringence_at_589_nm": 0.234, "abbe_number": null, "onset_of_direct_absorption_at_1_per_μm_eV": 2.87, "onset_above_band_gap_eV": 0.15, "onset_of_direct_absorption_at_10_per_μm_eV": 3.33, "direct_absorption_at_589_nm_per_μm": 0, "efficiency_of_an_ideal_solar_cell_0.5_μm_thick_by_direct_absorption_percent": 6.4}, "structure": {"cell": {"a": 5.294, "b": 7.609, "c": 7.645, "alpha": 89.88, "beta": 85.95, "gamma": 84.09}, "sites": [["Mn", "2i", 0.0136, 0.4988, 0.272], ["Pa", "2i", 0.0016, 0.9975, 0.7531], ["Pu", "2i", 0.4682, 0.2647, 0.0011], ["Pu", "2i", 0.4754, 0.2603, 0.5], ["O", "2i", 0.1877, 0.2822, 0.7597], ["O", "2i", 0.1891, 0.2626, 0.27], ["O", "2i", 0.2383, 0.5291, 0.5232], ["O", "2i", 0.2395, 0.0187, 0.9989], ["O", "2i", 0.2437, 0.0134, 0.5152], ["O", "2i", 0.2514, 0.525, 0.071], ["O", "2i", 0.3016, 0.774, 0.7639], ["O", "2i", 0.3112, 0.801, 0.2581]], "relaxed_in": "r²SCAN", "starting_structure": "a calculated one from the Alexandria database"}, "ground_state": {"method": "r²SCAN", "program": "dft", "energy_above_hull_meV_per_atom": 64, "magnetic_order": "ferromagnetic"}, "notes_on_the_results": {"notes": ["Every transition is moved up by 1.69 eV, which makes the least direct gap 2.72 eV, as in HSE06. That is also its band gap.", "The transition across r²SCAN's least direct gap, at the zone-boundary point k = (0.5, 0, 0), is forbidden or nearly so: its Kane energy 2|p|²/m is under 0.01 eV. No transition at that point up to 3.0 eV higher has a mean Kane energy of 1 eV.", "Some polarisation reaches 1 per μm at 2.80 eV, and at 2.92 eV all of them do, a spread of 0.13 eV. The first polarisation lies at 38° from c and the last at 34° from c, 72° apart.", "Up to 10 eV, the mean ε₂, smoothed by 0.1 eV, has peaks of 2.8 at 3.7 eV and 5.8 at 6.9 eV.", "The mean index rises by 0.1153 from 656 to 486 nm, for an Abbe number of 12.4, which doesn't count, since the crystal absorbs at or near those wavelengths.", "Sunlight (AM1.5G) offers 3.8 mA/cm² above the band gap of 2.72 eV, of which a film 500 nm thick on a mirror, with no reflection at its front, absorbs 2.9. With only the radiative loss of a perfect absorber with that gap, a film's efficiency would be 6.4%. That is as uncertain as the absorption near the edge.", "The shift exceeds the gap that it corrects, so the strength of the absorption near the edge is uncertain. Where that absorption is strong, the index is uncertain too, even at long wavelengths. In a magnet one shift for all transitions is crude, and those within an ion's own shell, which colour many such crystals, are missing. With Pa and Pu, spin–orbit coupling could lower the edge by anything from almost nothing to about 1.2 eV, and no value from this spectrum is corrected for that. If p, d or f levels of Pa and Pu form a band edge, spin–orbit coupling mixes them, which can brighten a weak or forbidden transition, though not one that parity forbids, and can shrink the spread between polarisations. r²SCAN misplaces the f levels of Pa and Pu, so the transitions from or to them are unreliable.", "The remaining notes are on the crystal's structure and ground state.", "The crystal's relaxation began in space group Cmmm with 12 atoms in the primitive cell, and didn't keep that symmetry.", "The ground state's moments on plutonium are the spins alone, without the orbital moments that spin–orbit coupling brings. The real moments on plutonium, and their order, may be quite different, or they may vanish."]}, "run_times": {"this_property": ["HSE06 single point with band energies, 2 runs (24 atoms, 32 k-points, bands at 5 k-points, spin-polarised): 30 to 72 min each on 16 vCPUs (Intel Xeon).", "PBEsol+U single point, 2 runs (24 atoms, 8 k-points, spin-polarised): 38 s to 5.9 min each on 4 vCPUs (Intel Xeon).", "PBEsol+U search for the lowest filling of the orbitals (24 atoms, 8 k-points, spin-polarised, light settings): 12 min on 4 vCPUs (Intel Xeon).", "r²SCAN single point with independent-particle optics, with its SCF unconverged, 2 runs (24 atoms, 126 k-points, spin-polarised): 8.0 min (150 empty bands) and 8.1 min (1 k-point for the optics, 113 empty bands) on 16 vCPUs (Intel Xeon).", "r²SCAN single point with independent-particle optics, 2 runs (24 atoms, 126 k-points, spin-polarised): 11 min (1 k-point for the optics, 113 empty bands) and 19 min (150 empty bands, k·p interpolation between the k-points) on 32 vCPUs (Intel Xeon).", "Together these used 49 vCPU-hours."]}}